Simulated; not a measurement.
{"fragment": "SiH2Br2", "formula": "SiH2Br2", "face": "ZrSi₂(021)", "about": "Part of a network of reactions for the thermal atomic layer deposition of ZrSi2 on itself. The slab was cut from the crystal at rev-vdW-DF2's lattice (a = 3.698, b = 14.789, c = 3.674 Å), and is 8.9 Å thick, with its lowest 56% of atoms held and Si outermost. In rev-vdW-DF2 it had the lowest surface energy, by only 2.8%, of 36 endings of 9 low-index faces that aren't polar, each in its smallest cell, at chemical potentials midway between those of the film's equilibria with its two neighbouring solids. In rev-vdW-DF2's tests of this slab with Cl, CO and an adatom, a finer k-mesh than the energies' moved an energy of adsorption by up to 0.02 eV (1.3%), a wider cell (where the site was the same) by 0.03 eV (2.3%), and more held layers by 0.10 eV (7.1%), where the percentages are of those energies' mean size. By rev-vdW-DF2's static energies this ending would take up more Si even at the film's Si-poor limit, so a lone fragment here binds to a face that would probably be partly covered.", "method": "Plane-wave PAW DFT. rev-vdW-DF2 made the structures and vibrations, from starts that learned potentials proposed, and r²SCAN+rVV10, optB88-vdW and RPBE are single points on those structures. optB88-vdW is close kin to rev-vdW-DF2, so their agreement shows little, and RPBE has no dispersion, so it binds large fragments too weakly. A star marks what is adsorbed. Each fragment is alone in its cell on a clean face, where a film that grows is crowded and rough. Energies are electronic, with no zero-point energy unless they say so. The slab is Zr18Si36, with its lowest 30 atoms held, in a cell of 0.92 nm² by 25 Å, with a dipole correction. Its k-mesh is 2×2 shifted for structures and 3×3 for energies, which are extrapolated from a Gaussian smearing of 0.2 eV. Each energy had a search for lower electronic states. rev-vdW-DF2's also tested for a magnet, and the other methods have spin only where it found one. Free molecules and solids were relaxed in rev-vdW-DF2 too, in cells and meshes of their own, and each method has one cutoff for them and the slab. Atoms count as bonded within 1.22 times the sum of their covalent radii plus 0.1 Å, and hollows of different stacking aren't told apart. Wavenumbers are with the slab held still, so by the reduced mass the stretch of a bond to one of its atoms is too low, by up to about half where that atom is much the lighter.", "search": "The learned potential PET-MAD relaxed 112 starts, which were made by bringing the free molecule down onto the face, so a form that lies behind a barrier isn't among them. It then tried 64 changes to the lowest. Another learned potential relaxed 144 more starts. DFT relaxed 5 of the proposed structures.", "known_errors": ["Against 9 binding energies of H, O and small molecules on Ru, Rh and Ir, derived from measurements, the mean absolute error was 0.33 eV (29% of the mean size) in rev-vdW-DF2, 0.49 (43%) in r²SCAN+rVV10, 0.33 (29%) in optB88-vdW and 0.29 (25%) in RPBE. In rev-vdW-DF2, all of them were too strong. RPBE's error is mostly that of NH₃ and two alkanes, which it binds too weakly or not at all. In rev-vdW-DF2, 7 differences between them of over 0.2 eV (0.61 on average) were 25% off, and 100% had the right sign. So rev-vdW-DF2 missed our pass mark (0.2 eV and 25%, with differences under 50% off and 85% right in sign). Trends between faces are barely tested. No measured case had a halogen, a precursor or a large ligand, or was on Mo or a compound.", "A random 75 early fragments were searched again, about three times as hard and from another seed. In rev-vdW-DF2 that found a state over 0.1 eV lower (3% of a mean formation energy) in 6 of them, by at most 0.8 eV. The larger ones among them had had about 50 to 65 starts on PET-MAD, where later ones have 112."], "adsorption_energy_eV": {"reaction": "SiH2Br2(g) → SiH2Br2*", "rev-vdW-DF2": -0.54, "r²SCAN+rVV10": -0.52, "optB88-vdW": -0.58, "RPBE": 0.2, "range": "0.78 eV, 170% of their mean size (0.06 eV without RPBE)", "signs": "differ, but only by RPBE's"}, "formation_energy_eV": {"reaction": "2 HBr(g) + SiH4(g) → SiH2Br2* + 2 H2(g)", "rev-vdW-DF2": -2.06, "r²SCAN+rVV10": -2.12, "optB88-vdW": -2.15, "RPBE": -1.18, "range": "0.97 eV, 52% of their mean size (0.09 eV without RPBE)", "signs": "agree"}, "desorption": {"about": "Whole, by detailed balance with an ideal gas, assuming that every collision sticks with no barrier, on 15 sites a nm². It may react sooner. The adsorbate's atoms vibrate harmonically on a rigid slab, with imaginary modes and those under 50 cm⁻¹ raised to that, which understates the entropy of what is loosely bound.", "°C": [200, 300, 400], "rev-vdW-DF2_zero_point_change_on_adsorbing_eV": 0.0, "free_energy_of_adsorption_at_10_Pa_eV": {"rev-vdW-DF2": [0.72, 0.98, 1.22], "r²SCAN+rVV10": [0.74, 0.99, 1.24], "optB88-vdW": [0.68, 0.94, 1.18]}, "log10_rate_constant_per_s": {"rev-vdW-DF2": [11.5, 12.3, 12.9], "r²SCAN+rVV10": [11.7, 12.5, 13.0], "optB88-vdW": [11.0, 12.0, 12.6], "range": [0.7, 0.5, 0.4]}, "unbound_at_this_structure_or_too_weakly_bound_for_a_rate_in": ["RPBE"]}, "in_rev-vdW-DF2": {"bonded": "Si to 1 Zr; H to 1 Zr", "bonds_to_the_slab_Å": {"Si2–Zr(s)": [3.27], "H4–Zr(s)": [2.12]}, "own_bonds_Å": {"Br1–Si2": 2.22, "Si2–H3": 1.48, "Si2–H4": 1.53, "Si2–Br5": 2.24}, "bader_charge_e": -0.14, "bader_charges_e": {"Br1": -0.66, "Si2": 2.49, "H3": -0.63, "H4": -0.69, "Br5": -0.65}, "work_function_eV": {"clean": 4.95, "with_it": 5.06}, "d_band_centre_of_the_bonded_atoms_when_clean_eV": 1.3, "largest_move_of_a_slab_atom_Å": 0.09, "wavenumbers_cm-1": "15 20 22 40 66 112 175 353 425 566 667 692 956 1908 2186", "poses_and_their_eV_above_it_on_the_structures_mesh": [["Si to 1 Zr; H to 1 Zr", 0.0], ["H to 1 Zr", 0.04], ["H to 1 Zr", 0.07]], "structure_Å": "Br1 0.00 0.00 3.07; Si2 -0.32 1.99 2.13; H3 0.96 2.66 1.79; H4 -1.41 1.79 1.08; Br5 -1.43 3.30 3.57; Zr(s) -1.22 2.00 -1.02"}, "run_times": ["a search for a fragment's poses with the learned potential PET-MAD (59 atoms): 279 s on 16 vCPUs (AMD EPYC).", "relaxations with a learned potential, and not DFT (59 atoms): 17 s on one shared H100.", "rev-vdW-DF2 relaxation of a slab, 6 runs (54 to 59 atoms): 18 to 112 s each on 16 vCPUs (AMD EPYC, Intel Xeon).", "rev-vdW-DF2 single point on a slab, with a search for lower electronic states, 4 runs (54 to 59 atoms): 11 to 168 s each on 16 vCPUs (AMD EPYC).", "r²SCAN+rVV10 single point on a slab, with a search for lower electronic states, 2 runs (54 to 59 atoms): 60 to 105 s each on 16 vCPUs (AMD EPYC, Intel Xeon).", "optB88-vdW single point on a slab, with a search for lower electronic states, 2 runs (54 to 59 atoms): 31 to 50 s each on 16 vCPUs (AMD EPYC, Intel Xeon).", "RPBE single point on a slab, with a search for lower electronic states, 2 runs (54 to 59 atoms): 16 to 26 s each on 16 vCPUs (AMD EPYC, Intel Xeon).", "rev-vdW-DF2 force constants of an adsorbate by finite differences in the DFT code (59 atoms): 368 s on 16 vCPUs (Intel Xeon)."]}